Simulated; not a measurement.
{"formula": "RbAg3S2", "space_group": "C2/m", "property": "infrared spectrum", "method": {"name": "r²SCAN, from the harmonic vibrations at Γ and the Born charges", "program": "dft", "known_error": "In our tests of r²SCAN on 200 measured infrared and Raman lines of 41 crystals, half of the frequencies were within 1.6% and nine in ten within 7%, soft ones worst, but no intensity was compared with a measurement."}, "notes": ["By symmetry, the optical modes are 12Ag + 6Bg, seen in Raman spectra alone; and 5Au + 10Bu, seen in infrared spectra alone.", "Only a few kinds of bond are examined in naming a mode's motion, so it may also stretch others.", "The lines are at their harmonic, transverse frequencies. Stability away from Γ wasn't calculated. Intensities are areas, averaged over directions and for a mole of the formula as it's written. A relative one has the largest as 100, and is null where symmetry forbids the line. Brackets give the direction of the field that is absorbed. Only the main shares of the kinetic energy are given.", "The remaining notes are on the crystal's structure and ground state.", "r²SCAN puts Cu's and Ag's filled d levels too high, so such a compound's gap is typically 0.6 to 1.1 eV too narrow, and can close."], "caution": "The crystal's structure or ground state is in some doubt; see the notes after the results.", "values": {"infrared_active_lines": 15, "strongest_line_cm-1": 143, "its_intensity_km_per_mol": 396, "total_intensity_km_per_mol": 986, "highest_polar_longitudinal_frequency_cm-1": 270, "lines": [{"frequency_cm-1": 32, "symmetry": "Bg", "relative_intensity": null, "raman_active": true, "kinetic_energy": "Ag 77%, S 16%"}, {"frequency_cm-1": 35, "symmetry": "Bu (⊥ b)", "relative_intensity": 1, "raman_active": false, "kinetic_energy": "Ag 96%"}, {"frequency_cm-1": 41, "symmetry": "Ag", "relative_intensity": null, "raman_active": true, "kinetic_energy": "Ag 80%"}, {"frequency_cm-1": 43, "symmetry": "Au (∥ b)", "relative_intensity": 3, "raman_active": false, "kinetic_energy": "Ag 90%"}, {"frequency_cm-1": 46, "symmetry": "Ag", "relative_intensity": null, "raman_active": true, "kinetic_energy": "Ag 77%"}, {"frequency_cm-1": 53, "symmetry": "Bu (⊥ b)", "relative_intensity": 0, "raman_active": false, "kinetic_energy": "Rb 55%, Ag 45%"}, {"frequency_cm-1": 57, "symmetry": "Bu (⊥ b)", "relative_intensity": 4, "raman_active": false, "kinetic_energy": "Ag 67%, Rb 26%"}, {"frequency_cm-1": 58, "symmetry": "Ag", "relative_intensity": null, "raman_active": true, "kinetic_energy": "Ag 87%"}, {"frequency_cm-1": 59, "symmetry": "Bg", "relative_intensity": null, "raman_active": true, "kinetic_energy": "Rb 88%"}, {"frequency_cm-1": 61, "symmetry": "Au (∥ b)", "relative_intensity": 0, "raman_active": false, "kinetic_energy": "Rb 73%, Ag 25%"}, {"frequency_cm-1": 63, "symmetry": "Bg", "relative_intensity": null, "raman_active": true, "kinetic_energy": "Ag 80%, S 18%"}, {"frequency_cm-1": 71, "symmetry": "Ag", "relative_intensity": null, "raman_active": true, "kinetic_energy": "Ag 49%, Rb 47%"}, {"frequency_cm-1": 75, "symmetry": "Ag", "relative_intensity": null, "raman_active": true, "kinetic_energy": "Ag 61%, Rb 36%"}, {"frequency_cm-1": 75, "symmetry": "Au (∥ b)", "relative_intensity": 0, "raman_active": false, "kinetic_energy": "Ag 79%, S 16%"}, {"frequency_cm-1": 81, "symmetry": "Bu (⊥ b)", "relative_intensity": 0, "raman_active": false, "kinetic_energy": "Ag 91%"}, {"frequency_cm-1": 82, "symmetry": "Ag", "relative_intensity": null, "raman_active": true, "kinetic_energy": "Rb 56%, Ag 41%"}, {"frequency_cm-1": 88, "symmetry": "Bu (⊥ b)", "relative_intensity": 7, "raman_active": false, "kinetic_energy": "Ag 58%, Rb 27%, S 16%"}, {"frequency_cm-1": 91, "symmetry": "Bu (⊥ b)", "relative_intensity": 6, "raman_active": false, "kinetic_energy": "Rb 49%, Ag 43%"}, {"frequency_cm-1": 91, "symmetry": "Bg", "relative_intensity": null, "raman_active": true, "kinetic_energy": "Ag 93%"}, {"frequency_cm-1": 92, "symmetry": "Ag", "relative_intensity": null, "raman_active": true, "kinetic_energy": "Ag 74%, Rb 22%"}, {"frequency_cm-1": 98, "symmetry": "Ag", "relative_intensity": null, "raman_active": true, "kinetic_energy": "Ag 78%"}, {"frequency_cm-1": 143, "symmetry": "Au (∥ b)", "relative_intensity": 100, "raman_active": false, "kinetic_energy": "S 81%, Ag 16%", "motion": "stretches Ag–S"}, {"frequency_cm-1": 169, "symmetry": "Bg", "relative_intensity": null, "raman_active": true, "kinetic_energy": "S 83%, Ag 16%", "motion": "stretches Ag–S"}, {"frequency_cm-1": 170, "symmetry": "Bu (⊥ b)", "relative_intensity": 46, "raman_active": false, "kinetic_energy": "S 78%, Ag 21%", "motion": "stretches Ag–S"}, {"frequency_cm-1": 184, "symmetry": "Bg", "relative_intensity": null, "raman_active": true, "kinetic_energy": "S 78%, Ag 22%", "motion": "stretches Ag–S"}, {"frequency_cm-1": 189, "symmetry": "Ag", "relative_intensity": null, "raman_active": true, "kinetic_energy": "S 78%, Ag 22%", "motion": "stretches Ag–S"}, {"frequency_cm-1": 201, "symmetry": "Au (∥ b)", "relative_intensity": 0, "raman_active": false, "kinetic_energy": "S 78%, Ag 22%", "motion": "stretches Ag–S"}, {"frequency_cm-1": 205, "symmetry": "Bu (⊥ b)", "relative_intensity": 44, "raman_active": false, "kinetic_energy": "S 83%, Ag 17%", "motion": "stretches Ag–S"}, {"frequency_cm-1": 219, "symmetry": "Ag", "relative_intensity": null, "raman_active": true, "kinetic_energy": "S 88%", "motion": "stretches Ag–S"}, {"frequency_cm-1": 237, "symmetry": "Bu (⊥ b)", "relative_intensity": 35, "raman_active": false, "kinetic_energy": "S 78%, Ag 22%", "motion": "stretches Ag–S"}, {"frequency_cm-1": 243, "symmetry": "Ag", "relative_intensity": null, "raman_active": true, "kinetic_energy": "S 86%", "motion": "stretches Ag–S"}, {"frequency_cm-1": 269, "symmetry": "Bu (⊥ b)", "relative_intensity": 1, "raman_active": false, "kinetic_energy": "S 97%", "motion": "stretches Ag–S"}, {"frequency_cm-1": 274, "symmetry": "Ag", "relative_intensity": null, "raman_active": true, "kinetic_energy": "S 94%", "motion": "stretches Ag–S"}]}, "structure": {"cell": {"a": 16.073, "b": 4.298, "c": 8.858, "beta": 114.34}, "sites": [["Rb", "4i", 0.1329, 0, 0.0414], ["Ag", "4i", 0.0604, 0, 0.4054], ["Ag", "4i", 0.3111, 0, 0.5865], ["Ag", "4i", 0.4025, 0, 0.3493], ["S", "4i", 0.1967, 0, 0.704], ["S", "4i", 0.4805, 0, 0.773]], "relaxed_in": "r²SCAN", "starting_structure": "a calculated one from the Materials Project"}, "ground_state": {"method": "r²SCAN", "program": "dft", "energy_above_hull_meV_per_atom": 9, "magnetic_order": "none"}, "notes_on_the_results": {"notes": ["The Born charges, as means over directions and each element's atoms, are 1.41 for Rb, 0.94 for Ag and −2.11 for S. A line's dipole needn't follow from the mean Born charges, since their principal values run from 1.16 to 1.92 for Rb, from 0.29 to 1.50 for Ag and from −2.55 to −1.74 for S.", "The remaining notes are on the crystal's structure and ground state.", "Another structure of this formula, one from OQMD in space group P-3m1, lies 6 meV per atom below the crystal."]}, "run_times": {"this_property": ["r²SCAN DFPT Γ-point phonons, permittivity and Born charges with their ground state (12 atoms, 144 k-points, 576-point k-mesh for the density and further k-points of its own for the field's response): 3.9 min on 16 vCPUs (AMD EPYC)."]}}